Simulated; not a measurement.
{"formula": "SrTi4O8", "space_group": "P-1", "property": "surface energy and band edges", "of": {"face": "(0 0 1)", "terminations": ["Sr, with 3 O at 1.91 Å beneath it as cut", "3 O, with O at 0.11 Å beneath it as cut"]}, "method": {"name": "r²SCAN+U (U = 1.4 eV on Ti) on a slab", "program": "dft"}, "notes": ["The cut breaks 9.5 Sr–O (2.54 to 2.55 Å) bonds per nm², for the two new faces together.", "The slab's two sides differ, so its energy and stress are their means, and any pair of numbers is in the order of the terminations.", "With a U, the d or f electrons at a face may have several states, and no other was sought.", "The slab is bare and stoichiometric. A learned potential (PET-OMat) chose its cut.", "The remaining notes are on the crystal's structure and ground state.", "r²SCAN+U can choose the wrong magnetic order, or give one to a crystal that really has none.", "A U can give moments to a compound with one d electron that really has none, as it does the metal SrVO₃, and VO₂, whose ions really pair.", "With a U, an order of the d orbitals can distort a crystal far more than it really does."], "caution": "Some of these results are doubtful; see the notes after them.", "values": {"mean_surface_energy_J_per_m2": null, "ionisation_energy_eV": null, "electron_affinity_eV": null}, "structure": {"cell": {"a": 6.006, "b": 6.022, "c": 6.625, "alpha": 63.21, "beta": 78.73, "gamma": 60.62}, "sites": [["Sr", "1a", 0, 0, 0], ["Ti", "2i", 0.0101, 0.7191, 0.553], ["Ti", "2i", 0.4984, 0.2485, 0.5053], ["O", "2i", 0.155, 0.3245, 0.6807], ["O", "2i", 0.1575, 0.8432, 0.6777], ["O", "2i", 0.3058, 0.6842, 0.342], ["O", "2i", 0.319, 0.1868, 0.328]], "relaxed_in": "r²SCAN+U (U = 1.4 eV on Ti)", "starting_structure": "a calculated one from the Alexandria database", "slab": {"atoms": 78, "thickness_A": 17.7, "surface_cell": {"a": 6.01, "b": 10.5, "gamma": 90.5}}}, "ground_state": {"method": "r²SCAN+U", "program": "dft", "energy_above_hull_meV_per_atom": 78, "magnetic_order": "antiferromagnetic"}, "notes_on_the_results": {"notes": ["Those differ slightly, which adds to the error of any difference between the runs, and can by itself fail a check.", "As cut, the slab has an electric field inside, from a polar cut or from charge that passes between its sides, and it wasn't relaxed. Another termination of this face needn't have one. Such a field tilts a slab's levels, and makes its energy depend on its thickness. So its figures are unreliable, and none is given as a value.", "The remaining notes are on the crystal's structure and ground state.", "The crystal's relaxation began in space group C2/m with 13 atoms in the primitive cell, and didn't keep that symmetry.", "Against the structure on which the magnetic orders were first compared, the lowest one's relaxation shifts atoms by up to 0.07 Å."], "on_the_method": {"known_error": "None applies, since it gives no value."}}, "run_times": {"this_property": ["The learned potential PET-OMat, first guess at the structure, which DFT may not use (26 atoms): 11 s on 4 vCPUs (AMD EPYC).", "The learned potential PET-OMat, screening and relaxations of candidate slabs, 4 runs: from 65 s (at most 96 atoms, 1 face) to 3.2 min (at most 200 atoms, 7 faces) on 16 vCPUs, summing to 8.4 min.", "r²SCAN+U single point, with its SCF unconverged (78 atoms, 15 k-points, spin-polarised, cell with vacuum): 60 min on 16 vCPUs (AMD EPYC).", "r²SCAN+U single point, 2 runs (15 k-points, spin-polarised, cell with vacuum): 23 min (104 atoms) and 1.7 h (78 atoms) on 32 vCPUs (AMD EPYC).", "r²SCAN+U single point, 16 runs (spin-polarised): from 37 s (26 atoms, 90 k-points) to 55 min (78 atoms, 54 k-points, cell with vacuum) on 16 vCPUs (AMD EPYC), summing to 1.9 h.", "r²SCAN+U relaxation in a fixed cell, 10 runs (spin-polarised): from 1.8 min (26 atoms, 90 k-points, 7 steps) to 25 min (78 atoms, 12 k-points, cell with vacuum, 17 steps) on 16 vCPUs (AMD EPYC), summing to 1.7 h.", "r²SCAN+U single point with band energies, 4 runs (spin-polarised): from 20 s (13 atoms, 5×5×5 k-mesh, bands at 1 k-point) to 13 min (130 atoms, 15 k-points, bands at 17 k-points, cell with vacuum) on 16 vCPUs (AMD EPYC), summing to 25 min.", "r²SCAN+U single point with band energies (13 atoms, 48 k-points, bands at 1 k-point, spin-polarised): 19 s on 4 vCPUs (Intel Xeon).", "HSE06 single point with band energies (13 atoms, 48 k-points, bands at 3 k-points, spin-polarised): 56 s on 16 vCPUs (AMD EPYC).", "HSE06 single point, with its SCF unconverged (52 atoms, 6 k-points, spin-polarised, cell with vacuum): 23 min on 16 vCPUs (Intel Xeon).", "HSE06 single point, with its SCF unconverged, 3 runs (78 atoms, 6 k-points, spin-polarised, cell with vacuum): 11 to 25 min each on 32 vCPUs (AMD EPYC), summing to 51 min.", "HSE06 single point, unfinished (52 atoms, 6 k-points, spin-polarised, cell with vacuum): 10 h on 16 vCPUs (Intel Xeon).", "HSE06 single point (78 atoms, 6 k-points, spin-polarised, cell with vacuum): 2.7 h on 32 vCPUs (Intel Xeon).", "Together these used 427 vCPU-hours.", "These runs were for 5 cuts of its faces together."]}}